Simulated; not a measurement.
{"formula": "Pr3UO6Cl3", "space_group": "P6_3/m", "property": "Bader charges", "method": {"name": "r²SCAN, with Bader's analysis of the density", "program": "our DFT code", "known_error": "In our tests on ten compounds of lanthanides with 4f in the core, our DFT code's charge on the lanthanide was 0.03 to 0.08 e higher than VASP's, and no other element's differed by more."}, "notes": ["A Bader charge is not an oxidation state: in a salt it's usually smaller, and in an alloy it also counts how the atoms share the space.", "Our own script averages the atoms' charges, and gives any maximum of the density on a bond between two like atoms of a non-metal or metalloid to those atoms.", "The values leave out spin–orbit coupling.", "The remaining notes are on the crystal's structure and ground state.", "Pr is calculated as trivalent, with its 4f electrons held in the core, so their moment and levels are left out. Its PAW file is pslibrary's, regenerated with an added f projector that was set by agreement with VASP.", "Pr's filled 4f level can really lie above the anions' bands, and narrow the gap greatly.", "Where empty 5f levels set the gap, that in r²SCAN can be far narrower than a hybrid functional's, and we haven't tested it against measurement.", "With spin–orbit coupling a gap in r²SCAN is usually too narrow, so it needn't be nearer the real one than the gap without.", "The ground state's values with spin–orbit coupling are our DFT code's without it, plus the changes that VASP finds in r²SCAN, since our DFT code can't add it with our PAW files that hold 4f electrons in the core."], "caution": "The crystal's structure or ground state is in some doubt; see the notes after the results.", "structure": {"cell": {"a": 9.475, "c": 5.587}, "sites": [["Pr", "6h", 0.4042, 0.0908, 0.25], ["U", "2c", "1/3", "2/3", 0.25], ["O", "12i", 0.1521, 0.517, 0.0074], ["Cl", "6h", 0.0581, 0.8099, 0.25]], "relaxed_in": "r²SCAN", "starting_structure": "a calculated one from the Materials Project"}, "values": {"mean_charges_e": {"Pr": 2.25, "U": 2.91, "O": -1.23, "Cl": -0.76}, "mean_basin_volumes_Å3": {"Pr": 17.1, "U": 14.0, "O": 12.4, "Cl": 25.9}}, "ground_state": {"method": "r²SCAN", "program": "our DFT code", "energy_above_hull_meV_per_atom": 0, "magnetic_order_without_4f_moments": "none"}, "notes_on_the_results": {"notes": ["The remaining notes are on the crystal's structure and ground state.", "The ground state's band edges weren't searched for again with spin–orbit coupling, so its gap with that may be too wide."]}, "run_times": {"this_property": ["Our DFT code, r²SCAN single point with Bader charges (26 atoms, 112 k-points): 14 s on 16 vCPUs (AMD EPYC)."]}}